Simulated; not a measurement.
{"formula": "Sn3Se", "space_group": "Pmm2", "property": "orbital make-up of the electronic states", "method": {"name": "r²SCAN+rVV10, with Löwdin's projections of the states", "program": "our DFT code", "known_error": "In our tests on 61 crystals, our DFT code and VASP agreed within 0.05 eV on a centre and 1 point on a share nine times in ten, but another choice of orbitals often changes a share by 10 to 60% of itself, and typically moves a centre by 0.1 eV, or by 0.3 for an early metal's d and 0.7 for a metal's p."}, "notes": ["Our DFT code projects the states on free atoms' orbitals, made orthogonal by Löwdin's method, and our own script averages over energy, so counts and shares are approximate.", "A shell's centre is the mean energy of the middle 80% of its filled states, over all its element's atoms, and its marks are the means around their 10% and 90% points. Its count includes its share of the bonds, so a formally empty shell has one too.", "Energies are from the Fermi level, and states are counted down to −17 eV. A shell may have gaps between its marks, so its centre is a mean and needn't be a level. Weight in a distant band can pull a mark far out, and the centre too.", "Densities of states are of both spins, and are converged to about 5%, except beside narrow peaks and in dips. Those at the Fermi level are averaged over about 0.1 eV, so beside a steep edge they take in its tail.", "The rest of the states lies in shells that aren't named, such as most elements' outer s, or in no orbital, as between the atoms.", "These states are calculated without spin–orbit coupling, which would split Se 4p and Sn 5p."], "structure": {"cell": {"a": 4.231, "b": 6.03, "c": 4.282}, "sites": [["Sn", "1a", 0, 0, 0], ["Sn", "1b", 0, 0.5, 0.0594], ["Sn", "1c", 0.5, 0, 0.5052], ["Se", "1d", 0.5, 0.5, 0.4963]], "relaxed_in": "r²SCAN+rVV10", "starting_structure": "a calculated one from the Alexandria database"}, "values": {"filled_shells": {"Sn 5s": {"electrons_per_atom": 1.6, "centre_eV": -7.05, "lower_mark_eV": -9.8, "upper_mark_eV": -2.2}, "Sn 5p": {"electrons_per_atom": 2.3, "centre_eV": -3.51, "lower_mark_eV": null, "upper_mark_eV": -0.7}, "Se 4p": {"electrons_per_atom": 4.5, "centre_eV": -3.6, "lower_mark_eV": -6.8, "upper_mark_eV": -1.7}}, "states_at_the_fermi_level_per_eV_per_atom": 0.35, "mean_states_per_eV_per_atom_in_ranges_from_the_fermi_level": {"−1.5 to 0 eV": 0.36, "−0.3 to 0 eV": 0.33, "0 to 0.3 eV": 0.41, "0 to 1.5 eV": 0.41}, "shares_at_the_fermi_level_percent": {"Sn 5p": 70, "Sn 5s": 16, "Se 4p": 9, "the rest": 5}, "states_at_the_fermi_level_per_eV_per_atom_of_its_element": {"Sn 5s": 0.076, "Sn 5p": 0.33, "Se 4p": 0.13}}, "ground_state": {"method": "r²SCAN+rVV10", "program": "our DFT code", "energy_above_hull_meV_per_atom": 75, "magnetic_order": "none"}, "notes_on_the_results": {"notes": ["Part of Sn 5p lies far down, among the s bands, which pull its lower mark down to −9.1 eV, so that isn't given as a value.", "Within 1.5 eV of the Fermi level the density of states, per eV and atom and averaged over about 0.1 eV, is highest (0.51) at +0.60 eV. Within 1.5 eV of the Fermi level it is lowest (0.31) at −0.60 eV."]}, "run_times": {"this_property": ["Our DFT code, r²SCAN+rVV10 single point with density of states (4 atoms, 432 k-points, 2,640-point k-mesh for the density of states): 16 s on 16 vCPUs (AMD EPYC)."]}}